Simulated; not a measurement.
{"formula": "CsAg3S2", "space_group": "C2/m", "property": "effective masses", "method": {"name": "r²SCAN without spin–orbit coupling or phonons, as the bare bands' conductivity masses, averaged over each edge's carriers at 300 K", "program": "The DFT code and BoltzTraP2 26.3.1"}, "notes": ["A carrier's mass is the harmonic mean over directions.", "The distance to the next band is the least at one k-point, among the states within 0.1 eV of the edge.", "Coordinates of k are in the reciprocal axes of the conventional cell.", "The remaining notes are on the crystal's structure and ground state.", "A real form can lie above another if it is made at high pressure or temperature. DFT can also misrank two forms, as r²SCAN puts rutile above anatase, and hcp Co above bcc.", "r²SCAN puts Cu's and Ag's filled d levels too high, so such a compound's gap is typically 0.6 to 1.1 eV too narrow, and can close."], "caution": "Some of these results are doubtful; see the notes after them.", "values": {"electron_mass_mₑ": 0.3, "electron_masses_by_direction_mₑ": {"along b": 0.28, "at 3° from [10−1]": 0.29, "at 20° from the normal to the ab plane": 0.32}, "electron_density_of_states_mass_mₑ": 0.28, "effective_density_of_conduction_states_at_300_K_per_cm3": 3.7e+18, "conduction_bottom_at": "Γ", "distance_to_the_next_conduction_band_eV": 1.17, "hole_mass_mₑ": 0.89, "hole_masses_by_direction_mₑ": {"along b": 0.33, "at 23° from [101]": 3.4, "at 10° from [10−1]": 14}, "hole_density_of_states_mass_mₑ": 2.6, "effective_density_of_valence_states_at_300_K_per_cm3": 1e+20, "valence_top_at": "zone-boundary point k = (1, 0, −0.5)", "distance_to_the_next_valence_band_eV": 0.0}, "structure": {"cell": {"a": 16.147, "b": 4.325, "c": 9.118, "beta": 112.88}, "sites": [["Cs", "4i", 0.1343, 0, 0.0414], ["Ag", "4i", 0.0601, 0, 0.4056], ["Ag", "4i", 0.3104, 0, 0.5824], ["Ag", "4i", 0.4053, 0, 0.3561], ["S", "4i", 0.1918, 0, 0.689], ["S", "4i", 0.4769, 0, 0.7631]], "relaxed_in": "r²SCAN", "starting_structure": "a measured one from the Crystallography Open Database"}, "ground_state": {"method": "r²SCAN", "program": "dft", "energy_above_hull_meV_per_atom": 21, "magnetic_order": "none"}, "notes_on_the_results": {"notes": ["The gap of these bands, 0.75 eV, is well under HSE06's with spin–orbit coupling, 1.30, so a light band's mass is probably too light.", "The remaining notes are on the crystal's structure and ground state.", "The crystal lies 21 meV per atom above another structure of this formula, one built by analogy with a form of CsAu₃S₂, in space group P-3m1."], "on_the_method": {"known_error": "These bands' gap is far from HSE06's, which our tests don't cover, and a light band's mass can then be off by a factor of two or more."}}, "run_times": {"this_property": ["r²SCAN single point with band energies, 6 runs (12 atoms, 80 k-points): from 10 s (bands at 58 k-points) to 30 s (bands at 320 k-points) on 16 vCPUs (AMD EPYC), summing to 1.8 min.", "BoltzTraP2, band interpolation and Boltzmann transport (12 atoms, 5 bands, 668 irreducible k-points): 33 s on 4 vCPUs (AMD EPYC).", "Together these used 31 vCPU-minutes."]}}